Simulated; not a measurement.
{"subject": "A step of wet etching: the Si–N bond of Si(CH₃)₃–NHSiH₃, attacked in water by F⁻ with NH₄⁺, with 3 further water molecules", "context": "The cluster is a free molecule that stands for one site of SiCN, with no lattice to hold it. The etchant is met in ammonium fluoride. Clusters and etchants are crossed systematically, so this needn't be a workable etch, and one step's rate isn't a film's etch rate.", "cluster_smiles": "C[Si:1](C)(C)[NH:2][SiH3]", "etchant_smiles": "[F-:3].[NH4+]", "numbered_atoms": "1 is the centre, 2 leaves it, and 3 or an atom like it attacks. Protons on N, O, S and halogens are free to move, so the names are of the starting forms.", "total_charge": 0, "method": {"search": "A learned potential (OrbMol-v2), with a correction for the solvent that we fitted to DFT, searched at random for the complexes, intermediates and saddles, with protons passing directly or by way of the other molecules. It kept only paths on which the named etchant breaks the named bond, though a water may bind the centre too, and which leave the cluster's other bonds whole. So an attack by another of the molecules, on another bond or on a capping group may be faster. Most of that search ran on a quicker network that we taught to copy the potential, which then refined the lowest. All structures are closed shells, so no path by way of radicals, or of the solid's own electrons and holes, was searched.", "structures_and_vibrations": "B3LYP-D4 in PySCF, in a C-PCM continuum of water with SMD's radii (but at least 2 Å for metals), then converged the lowest candidates, followed each saddle downhill to both its ends by relaxations in short steps, and gave the vibrations, by differences of its forces. Its basis is def2-SVP on H to F, and def2-TZVP on heavier atoms without the main groups' f functions, with diffuse functions on N, chalcogens and halogens. Every structure, vibration and energy here is from DFT or beyond. ", "energies": "Final energies are single points by PySCF, in the def2-TZVPD basis with density fitting, in SMD's continuum of water at 25 °C, with SMD18's radii for Br and I and at least 2 Å for each metal. Elements past Kr have def2's scalar-relativistic core potentials, and there is no other relativity, no spin–orbit coupling and no counterpoise correction. The second continuum is C-PCM, with 1.2 times the van der Waals radii (1.32 Å for H, and at least 2.4 Å for metals) and no surface tensions. The values in a vacuum are on the same structures. There most ions with two or more negative charges don't bind their last electrons, which only the basis holds in. CCSD(T) is a composite estimate of its basis limit in a vacuum, with ωB97M-V's solvation energy added: Hartree–Fock in quadruple zeta, MP2's correlation extrapolated from triple and quadruple zeta (both by PySCF), and Psi4's DLPNO-CCSD(T) less its local MP2 in triple zeta, with its normal cut-offs, but for a tight one on pairs and looser ones on triples. The bases are jun-cc-pV(n+d)Z for H, B to F and Al to Cl, cc-pwCVnZ for the d block, and aug-cc-pwCVnZ less its highest diffuse shell for the heavier p block, with core potentials from Cu on. The d block's outer cores and the heavier p block's d shells are correlated, and other cores are frozen. On 14 small reactions of ours, the local approximation was 0.014 eV (0.6% of their mean size) from canonical CCSD(T) on average, and at most 0.04 eV (3%), and bound every complex a little too weakly.", "charges_and_bond_orders": "Charges, Wiberg's bond orders (both in intrinsic atomic orbitals) and frontier levels are ωB97M-V's in SMD. Atoms are numbered by their lines in that point's own structure, and angles are in degrees.", "free_energies": "A free energy adds to each method's energy the zero-point and thermal terms of a rigid rotor and harmonic oscillator, with Grimme's free-rotor entropy for soft modes, at 1 mol/L. Each state is the lowest arrangement that was found for it, with no symmetry number or entropy of conformers, so values are for one bond. Changes of conformer and of hydrogen bonds, the moves of protons away from an intermediate's centre or within the reactants' and products' complexes, and a metal's uptake of water are all taken to be fast.", "barriers_and_rates": "The barrier is the largest rise in free energy along the path, from the separate reactants, their complex, or any intermediate that is reached before that rise's top. B3LYP-D4, with estimated thermal terms, judges which minima off the path are so reached. But where such a minimum seemed deep enough to raise the barrier, and its way in lay within about 30 kJ/mol of that top, ωB97M-V at 25 °C settles it for all methods. Every method's barrier is along the path that is lowest by ωB97M-V, which needn't be its own lowest. Rates are Eyring's, with no tunnelling or recrossing. The continuum is that of pure water at 25 °C at every temperature, which is a rough stand-in for a hot or concentrated bath, and its own entropy is counted in the energy. Bringing molecules together costs a gas's entropy here, so a barrier from the separate reactants probably grows too fast with temperature, by roughly 15 kJ/mol in 100 K, and these rates give no reliable activation energy."}, "known_errors": "These calculations missed their check against measurements, in every method. On 31 measured rates of molecules in water, ωB97M-V's barriers are 13 kJ/mol (17%) off on average, which is over a hundredfold in rate. It orders 49 of 53 clearly different pairs of molecules' rates rightly, but its differences are about as far off as the measured ones are large. Against 19 etch rates of Si, Ge and their compounds, each taken as one site's barrier, it's 27 kJ/mol (30%) off, and orders only 16 of 21 clear pairs rightly, so it doesn't predict selectivities. Its 22 activation energies are 30 kJ/mol (51%) too low on average. No molecule tested an oxidation, fluoride's attack on Si, or any bond of Si or Ge but Si–O, and nothing tested HfO₂, ZrO₂, a low-k film or any III–V compound but AlN. For Si–N bonds, ωB97M-V's barriers are 38 kJ/mol (40%) too low on average against six etch rates of silicon nitride, and they wrongly make it faster than silica in dilute HF. In our own tests, three new searches in place of the one, with an earlier and less thorough way of following them up, moved 102 barriers by 4 kJ/mol (6%) on average, 13 of them by over 10, and by at most 26. Converging and vibrating the structures again in a triple-zeta basis on every atom moved 21 smaller cases' barriers by 1.2 kJ/mol (1.4%) on average, and by at most 4. The forces leave out the grid's response. Adding it, on a finer grid, moved 34 structures' free energies by 0.3 kJ/mol on average (0.4% of a typical barrier), and by at most 3.", "separate_reactants": {"about": "The zero of every level is the cluster alone at 1 mol/L, and the etchant together with its waters at 1 mol/L, each in the continuum. That leaves out the coming together of F⁻ and NH₄⁺ from a dilute bath, whose free energy is −6 kJ/mol by ωB97M-V at 1 mol/L, from three waters round each. The etchant's waters are arranged as in a further search, for forms with fewer hydrogen bonds, whose softer vibrations lower the free energy. ", "cluster": {"centre": "Si2", "centre's_charge": 1.53, "centre's_neighbours": [{"atoms": "Si2–N5", "group": "NH(Si), which leaves", "length_ang": 1.749, "bond_order": 0.78, "charge": -1.18, "hydrogen_bonds_accepted": 0}, {"atoms": "Si2–C1", "group": "CH₃", "length_ang": 1.871, "bond_order": 0.82, "charge": -0.91, "angle_from_the_leaving_atom": 110}, {"atoms": "Si2–C3", "group": "CH₃", "length_ang": 1.872, "bond_order": 0.82, "charge": -0.91, "angle_from_the_leaving_atom": 110}, {"atoms": "Si2–C4", "group": "CH₃", "length_ang": 1.87, "bond_order": 0.84, "charge": -0.91, "angle_from_the_leaving_atom": 107}], "highest_filled_eV": -9.234, "lowest_empty_eV": 1.017}, "etchant_with_its_waters": {"molecules": "F⁻ + NH₄⁺ + 3 H₂O", "highest_filled_eV": -11.274, "imaginary_modes_counted_as_real_per_cm": ["50i", "33i", "23i", "15i"]}}, "mechanism": "associative: the centre takes a new group, and the bond breaks afterwards", "lowest_path_found": [{"point": "the reactants' complex", "molecules": "Si₂C₃H₁₃N + F⁻ + NH₄⁺ + 3 H₂O", "free_energy_at_25_C_kJ_per_mol": {"ωB97M-V": 38.1, "PBE0-D3(BJ)": 29.6, "r²SCAN-D4": 33.3, "LC-ωPBE-D3(BJ)": 37.8, "ωB97M-V in C-PCM": 35.7}, "energy_without_thermal_terms_by_ωB97M-V_kJ_per_mol": -35.7, "centre": "Si2", "centre's_charge": 1.5, "centre's_neighbours": [{"atoms": "Si2–N5", "group": "NH(Si), which leaves", "length_ang": 1.762, "bond_order": 0.76, "charge": -1.17, "hydrogen_bonds_accepted": 1}, {"atoms": "Si2–C1", "group": "CH₃", "length_ang": 1.867, "bond_order": 0.85, "charge": -0.89, "angle_from_the_leaving_atom": 107}, {"atoms": "Si2–C3", "group": "CH₃", "length_ang": 1.869, "bond_order": 0.84, "charge": -0.9, "angle_from_the_leaving_atom": 108}, {"atoms": "Si2–C4", "group": "CH₃", "length_ang": 1.872, "bond_order": 0.83, "charge": -0.9, "angle_from_the_leaving_atom": 111}]}, {"point": "saddle 1", "what": "Between the two ends of its descents, Si2–F7 forms.", "unstable_mode_per_cm": "86i", "that_mode_mostly_changes": ["Si2–F7"], "free_energy_at_25_C_kJ_per_mol": {"ωB97M-V": 82.2, "PBE0-D3(BJ)": 85.8, "r²SCAN-D4": 84.8, "LC-ωPBE-D3(BJ)": 85.7, "ωB97M-V in C-PCM": 90.5}, "energy_without_thermal_terms_by_ωB97M-V_kJ_per_mol": 19.2, "centre": "Si2", "centre's_charge": 1.48, "centre's_neighbours": [{"atoms": "Si2–N5", "group": "NH₂(Si), which leaves", "length_ang": 1.927, "bond_order": 0.53, "charge": -0.95, "hydrogen_bonds_accepted": 0}, {"atoms": "Si2–C1", "group": "CH₃", "length_ang": 1.865, "bond_order": 0.88, "charge": -0.88, "angle_from_the_leaving_atom": 98}, {"atoms": "Si2–C3", "group": "CH₃", "length_ang": 1.869, "bond_order": 0.87, "charge": -0.87, "angle_from_the_leaving_atom": 99}, {"atoms": "Si2–C4", "group": "CH₃", "length_ang": 1.863, "bond_order": 0.88, "charge": -0.88, "angle_from_the_leaving_atom": 97}, {"atoms": "Si2–F7", "group": "F", "length_ang": 2.467, "bond_order": 0.12, "charge": -0.64, "hydrogen_bonds_accepted": 3, "angle_from_the_leaving_atom": 178}], "other_imaginary_modes_counted_as_real_per_cm": ["70i", "40i"]}, {"point": "intermediate 1", "what": "an adduct", "molecules": "Si₂C₃H₁₄NF + NH₃ + 3 H₂O", "free_energy_at_25_C_kJ_per_mol": {"ωB97M-V": 52.5, "PBE0-D3(BJ)": 61.7, "r²SCAN-D4": 60.6, "LC-ωPBE-D3(BJ)": 60.9, "ωB97M-V in C-PCM": 57.3}, "energy_without_thermal_terms_by_ωB97M-V_kJ_per_mol": -2.7, "centre": "Si2", "centre's_charge": 1.5, "centre's_neighbours": [{"atoms": "Si2–N5", "group": "NH₂(Si), which leaves", "length_ang": 2.117, "bond_order": 0.37, "charge": -0.95, "hydrogen_bonds_accepted": 0}, {"atoms": "Si2–C1", "group": "CH₃", "length_ang": 1.879, "bond_order": 0.85, "charge": -0.88, "angle_from_the_leaving_atom": 90}, {"atoms": "Si2–C3", "group": "CH₃", "length_ang": 1.88, "bond_order": 0.85, "charge": -0.87, "angle_from_the_leaving_atom": 91}, {"atoms": "Si2–C4", "group": "CH₃", "length_ang": 1.878, "bond_order": 0.85, "charge": -0.88, "angle_from_the_leaving_atom": 88}, {"atoms": "Si2–F7", "group": "F", "length_ang": 1.882, "bond_order": 0.35, "charge": -0.58, "hydrogen_bonds_accepted": 3, "angle_from_the_leaving_atom": 179}]}, {"point": "saddle 2", "what": "Between the two ends of its descents, Si2–N5 breaks.", "unstable_mode_per_cm": "66i", "that_mode_mostly_changes": ["Si2–N5"], "free_energy_at_25_C_kJ_per_mol": {"ωB97M-V": 40.8, "PBE0-D3(BJ)": 53.2, "r²SCAN-D4": 51.9, "LC-ωPBE-D3(BJ)": 53.2, "ωB97M-V in C-PCM": 43.1}, "energy_without_thermal_terms_by_ωB97M-V_kJ_per_mol": 3.0, "note": "By ωB97M-V, with the thermal terms, it lies under a neighbouring minimum, and so is no barrier from that side.", "centre": "Si2", "centre's_charge": 1.58, "centre's_neighbours": [{"atoms": "Si2–N5", "group": "NH₂(Si), which leaves", "length_ang": 2.881, "bond_order": 0.09, "charge": -1.02, "hydrogen_bonds_accepted": 0}, {"atoms": "Si2–C1", "group": "CH₃", "length_ang": 1.864, "bond_order": 0.86, "charge": -0.89, "angle_from_the_leaving_atom": 80}, {"atoms": "Si2–C3", "group": "CH₃", "length_ang": 1.861, "bond_order": 0.86, "charge": -0.89, "angle_from_the_leaving_atom": 84}, {"atoms": "Si2–C4", "group": "CH₃", "length_ang": 1.864, "bond_order": 0.86, "charge": -0.89, "angle_from_the_leaving_atom": 79}, {"atoms": "Si2–F7", "group": "F", "length_ang": 1.726, "bond_order": 0.5, "charge": -0.56, "hydrogen_bonds_accepted": 3, "angle_from_the_leaving_atom": 178}], "other_imaginary_modes_counted_as_real_per_cm": ["6i"]}, {"point": "the products' complex", "molecules": "SiC₃H₉F + SiH₅N + NH₃ + 3 H₂O", "free_energy_at_25_C_kJ_per_mol": {"ωB97M-V": 13.9, "PBE0-D3(BJ)": 16.5, "r²SCAN-D4": 13.4, "LC-ωPBE-D3(BJ)": 23.8, "ωB97M-V in C-PCM": 13.4}, "energy_without_thermal_terms_by_ωB97M-V_kJ_per_mol": -47.7, "centre": "Si2", "centre's_charge": 1.64, "centre's_neighbours": [{"atoms": "Si2–N5", "group": "NH₂(Si), which leaves", "length_ang": 4.13, "bond_order": 0, "charge": -0.99, "hydrogen_bonds_accepted": 1}, {"atoms": "Si2–C1", "group": "CH₃", "length_ang": 1.856, "bond_order": 0.84, "charge": -0.91}, {"atoms": "Si2–C3", "group": "CH₃", "length_ang": 1.855, "bond_order": 0.85, "charge": -0.92}, {"atoms": "Si2–C4", "group": "CH₃", "length_ang": 1.856, "bond_order": 0.85, "charge": -0.92}, {"atoms": "Si2–F7", "group": "F", "length_ang": 1.664, "bond_order": 0.58, "charge": -0.57, "hydrogen_bonds_accepted": 1}]}], "barrier": {"at_25_C_kJ_per_mol": {"ωB97M-V": 82.2, "PBE0-D3(BJ)": 85.8, "r²SCAN-D4": 84.8, "LC-ωPBE-D3(BJ)": 85.7, "ωB97M-V in C-PCM": 90.5}, "range_over_the_methods_kJ_per_mol": 8.3, "that_range_as_percent_of_ωB97M-V's_barrier": 10, "by_ωB97M-V_it_runs": "from the separate reactants to saddle 1", "its_parts_by_ωB97M-V_kJ_per_mol": {"energy_in_a_vacuum": 20.1, "the_continuum": -0.8, "zero_point_energy": 6.4, "thermal_enthalpy": -0.2, "minus_T_times_entropy": 56.8}, "the_same_rise_by_the_structures'_B3LYP-D4_kJ_per_mol": 91.1}, "rates": [{"celsius": 25, "barrier_by_ωB97M-V_kJ_per_mol": 82.2, "log10_of_the_rate_per_second_with_1_mol_per_L_of_etchant_with_its_parts_together": {"ωB97M-V": -1.6, "PBE0-D3(BJ)": -2.2, "r²SCAN-D4": -2.1, "LC-ωPBE-D3(BJ)": -2.2, "ωB97M-V in C-PCM": -3.1}}, {"celsius": 80, "barrier_by_ωB97M-V_kJ_per_mol": 93.0, "log10_of_the_rate_per_second_with_1_mol_per_L_of_etchant_with_its_parts_together": {"ωB97M-V": -0.9, "PBE0-D3(BJ)": -1.4, "r²SCAN-D4": -1.3, "LC-ωPBE-D3(BJ)": -1.4, "ωB97M-V in C-PCM": -2.1}}], "net_reaction": {"about": "That bond's reaction with the neutral reagent, between separate molecules in the continuum with no explicit water, each at 1 mol/L but for water, which is pure. Against eight measured equilibria, ωB97M-V's net reactions are 28 kJ/mol (109%) too favourable for the four in which HF replaces a borate's OH, and 6 (47%) off on average for the rest. Against the NBS tables (Wagman et al., J. Phys. Chem. Ref. Data 11, Suppl. 2, 1982), ωB97M-V in SMD hydrates a lone HF 14 kJ/mol (43%) too weakly, and a water 4 kJ/mol (16%) too strongly, which by itself makes the side with HF too high.", "smiles": "C[Si](C)(C)N[SiH3] + F >> C[Si](C)(C)F + N[SiH3]", "free_energy_at_25_C_kJ_per_mol": {"ωB97M-V": -83.9, "PBE0-D3(BJ)": -78.3, "r²SCAN-D4": -87.9, "LC-ωPBE-D3(BJ)": -78.2, "CCSD(T)": -80.8, "ωB97M-V in C-PCM": -85.0}, "energy_without_thermal_terms_by_ωB97M-V_kJ_per_mol": -78.6}, "other_saddles_or_held_points": {"about": "These are the structures' own B3LYP-D4 energies, with no thermal terms, above the reactants' complex. None is on the paths above.", "list": [{"between": ["the reactants' complex", "the products' complex"], "is_a_saddle": true, "energy_kJ_per_mol": 74.9, "changing_bonds_ang": ["Si–N 1.93", "Si–F 2.86"]}, {"between": ["the reactants' complex", "an adduct"], "is_a_saddle": true, "energy_kJ_per_mol": 92.7, "changing_bonds_ang": ["Si–F 2.20"]}, {"between": ["the products' complex", "an adduct"], "is_a_saddle": true, "energy_kJ_per_mol": 95.0, "changing_bonds_ang": ["Si–N 1.98", "N–H 1.40", "N–H 1.22"]}]}, "starts_in_the_search": 33785, "series": ["Si–NHSiH₃, with NH₂ or CH₃ on the centre, in which what changes is the number of CH₃ groups on the centre", "Si(CH₃)₃–NHSiH₃ with each etchant"], "structures_ang": {"the separate cluster": ["C 1.220 1.126 -1.463", "Si 0.318 -0.114 -0.391", "C 1.239 -1.742 -0.429", "C -1.441 -0.344 -0.982", "N 0.229 0.483 1.251", "Si -1.137 0.736 2.265", "H 2.236 1.312 -1.075", "H 1.318 0.758 -2.498", "H 0.686 2.090 -1.490", "H 1.328 -2.123 -1.461", "H 2.259 -1.625 -0.025", "H 0.721 -2.505 0.175", "H -1.993 -1.062 -0.353", "H -1.440 -0.737 -2.013", "H -1.998 0.608 -0.987", "H 1.128 0.674 1.697", "H -2.109 1.698 1.678", "H -1.903 -0.513 2.536", "H -0.661 1.278 3.564"], "the reactants' complex": ["C -0.049 -1.851 -0.211", "Si -0.782 -0.805 1.151", "C 0.501 -0.403 2.451", "C -2.227 -1.683 1.952", "N -1.303 0.705 0.406", "Si -2.246 1.949 1.148", "F 0.922 1.160 -3.088", "N 1.281 1.855 -0.567", "O 2.691 -0.698 -2.763", "O -1.524 0.387 -2.633", "O 3.371 -0.099 -0.171", "H -0.808 -2.109 -0.967", "H 0.355 -2.791 0.201", "H 0.772 -1.321 -0.718", "H 0.093 0.277 3.217", "H 1.384 0.079 2.002", "H 0.835 -1.322 2.960", "H -2.688 -1.058 2.736", "H -1.902 -2.626 2.423", "H -3.006 -1.922 1.209", "H -1.485 0.602 -0.605", "H -1.991 3.253 0.480", "H -3.715 1.705 1.091", "H -1.857 2.048 2.576", "H 0.408 1.557 -0.082", "H 2.073 1.259 -0.252", "H 1.476 2.840 -0.368", "H -1.523 -0.580 -2.678", "H 2.247 -1.554 -2.852", "H 1.981 -0.013 -2.934", "H -0.586 0.654 -2.840", "H 1.148 1.693 -1.606", "H 3.157 -0.414 -1.086", "H 2.999 -0.772 0.419"], "saddle 1": ["C 2.071 0.425 0.101", "Si 0.225 0.265 -0.116", "C -0.557 -1.430 -0.020", "C -0.825 1.739 0.326", "N 0.156 0.511 -2.026", "Si 1.205 -0.478 -3.106", "F 0.278 -0.109 2.323", "N -2.536 0.019 -2.716", "O -2.132 -0.420 3.271", "O 1.835 -2.148 2.795", "O 1.187 2.075 3.434", "H 2.587 -0.477 -0.267", "H 2.446 1.287 -0.475", "H 2.347 0.565 1.153", "H 0.148 -2.160 0.404", "H -0.879 -1.798 -1.006", "H -1.440 -1.399 0.635", "H -0.966 1.839 1.409", "H -0.357 2.662 -0.054", "H -1.816 1.646 -0.149", "H -0.869 0.352 -2.309", "H 2.538 0.155 -3.139", "H 0.587 -0.489 -4.449", "H 1.268 -1.839 -2.540", "H -2.660 -0.897 -3.155", "H -3.116 0.021 -1.874", "H -2.943 0.707 -3.354", "H 0.327 1.507 -2.222", "H -1.221 -0.315 2.886", "H -2.659 -0.794 2.550", "H 1.831 -2.668 1.978", "H 1.236 -1.378 2.602", "H 0.860 1.231 3.022", "H 1.842 1.793 4.088"], "intermediate 1": ["C 2.116 0.448 0.074", "Si 0.246 0.256 0.102", "C -0.563 -1.434 -0.052", "C -0.826 1.790 0.258", "N 0.195 0.521 -1.998", "Si 1.216 -0.476 -3.058", "F 0.272 0.006 1.967", "N -2.607 0.046 -2.675", "O -2.064 -0.515 3.286", "O 1.746 -2.077 2.941", "O 1.149 2.046 3.553", "H 2.593 -0.469 -0.311", "H 2.422 1.280 -0.581", "H 2.524 0.634 1.077", "H 0.103 -2.206 0.367", "H -0.830 -1.731 -1.075", "H -1.484 -1.443 0.553", "H -1.081 2.017 1.303", "H -0.308 2.665 -0.168", "H -1.765 1.662 -0.304", "H -0.817 0.388 -2.255", "H 2.537 0.176 -3.179", "H 0.586 -0.593 -4.395", "H 1.358 -1.821 -2.462", "H -2.728 -0.794 -3.245", "H -3.132 -0.110 -1.812", "H -3.080 0.805 -3.171", "H 0.392 1.513 -2.168", "H -1.231 -0.331 2.802", "H -2.544 -1.125 2.706", "H 1.653 -2.778 2.280", "H 1.212 -1.337 2.584", "H 0.856 1.300 2.987", "H 1.886 1.686 4.068"], "saddle 2": ["C 2.098 0.396 0.060", "Si 0.270 0.249 0.392", "C -0.554 -1.365 -0.032", "C -0.768 1.791 0.257", "N 0.234 0.659 -2.459", "Si 1.288 -0.306 -3.427", "F 0.295 0.068 2.108", "N -2.721 -0.107 -2.594", "O -2.132 -0.614 3.436", "O 1.568 -2.234 3.203", "O 1.229 2.140 3.801", "H 2.484 -0.512 -0.430", "H 2.321 1.254 -0.591", "H 2.646 0.527 1.007", "H -0.001 -2.192 0.443", "H -0.598 -1.554 -1.112", "H -1.582 -1.374 0.365", "H -1.377 1.910 1.168", "H -0.133 2.685 0.150", "H -1.448 1.751 -0.605", "H -0.779 0.468 -2.551", "H 2.679 0.173 -3.241", "H 0.999 -0.286 -4.892", "H 1.184 -1.720 -2.986", "H -2.760 -1.120 -2.728", "H -3.085 0.075 -1.657", "H -3.391 0.299 -3.251", "H 0.390 1.667 -2.492", "H -1.294 -0.367 3.006", "H -2.540 -1.237 2.817", "H 1.344 -2.920 2.557", "H 1.138 -1.433 2.855", "H 0.930 1.400 3.241", "H 2.064 1.830 4.183"], "the products' complex": ["C -2.007 -0.960 -1.106", "Si -0.904 0.061 -2.194", "C -0.448 -0.803 -3.771", "C -1.559 1.777 -2.461", "N 0.625 -1.463 1.326", "Si 1.751 -2.229 0.238", "F 0.522 0.256 -1.359", "N -1.214 1.375 2.312", "O 3.031 1.610 2.283", "O 0.838 2.239 0.687", "O 1.906 -0.581 3.654", "H -1.572 -1.954 -0.914", "H -2.983 -1.103 -1.599", "H -2.183 -0.463 -0.139", "H 0.261 -0.202 -4.364", "H 0.010 -1.784 -3.566", "H -1.350 -0.969 -4.383", "H -1.740 2.284 -1.499", "H -2.516 1.734 -3.009", "H -0.855 2.386 -3.050", "H -0.146 -2.055 1.644", "H 2.849 -1.274 -0.037", "H 1.169 -2.679 -1.053", "H 2.288 -3.423 0.938", "H 0.224 -0.592 0.976", "H -1.768 2.138 2.708", "H -0.852 0.835 3.101", "H -1.870 0.766 1.817", "H 2.278 1.848 1.692", "H 2.683 0.860 2.813", "H 0.826 1.625 -0.066", "H 0.078 1.931 1.270", "H 1.418 -0.926 2.855", "H 1.212 -0.266 4.254"]}, "run_times": ["search by a learned potential (OrbMol-v2) plus a model of solvation, 3 runs (34 atoms): 929 to 1,200 s each on 32 vCPUs (AMD EPYC, Intel Xeon).", "convergence of saddles, with the descents to their ends, by B3LYP-D4 in C-PCM water, in PySCF, 15 runs (34 atoms): 477 to 3,509 s each on 8 vCPUs (AMD EPYC, Intel Xeon).", "relaxation of the lowest candidates by B3LYP-D4 in C-PCM water, in PySCF, 6 runs (34 atoms): 120 to 2,096 s each on 8 vCPUs (AMD EPYC, Intel Xeon).", "vibrations by B3LYP-D4 in C-PCM water, in PySCF, 5 runs (34 atoms): 874 to 1,429 s each on 32 vCPUs (AMD EPYC, Intel Xeon).", "def2-TZVPD single points in PySCF, in four functionals in SMD water, and in ωB97M-V also in C-PCM and a vacuum, 6 runs (34 atoms): 602 to 735 s each on 8 vCPUs (AMD EPYC, Intel Xeon).", "search by a learned potential (OrbMol-v2) plus a model of solvation, 3 runs (14 to 19 atoms): 19 to 397 s each on 16 vCPUs (AMD EPYC, Intel Xeon).", "relaxation of the lowest candidates by B3LYP-D4 in C-PCM water, in PySCF, 5 runs (2 to 19 atoms): 12 to 205 s each on 4 vCPUs (AMD EPYC).", "vibrations by B3LYP-D4 in C-PCM water, in PySCF (19 atoms): 231 s on 16 vCPUs (AMD EPYC).", "vibrations by B3LYP-D4 in C-PCM water, in PySCF, 4 runs (2 to 15 atoms): 7 to 250 s each on 4 vCPUs (AMD EPYC).", "search by a learned potential (OrbMol-v2) plus a model of solvation, 2 runs (2 to 7 atoms): 11 to 22 s each on 4 vCPUs (AMD EPYC).", "def2-TZVPD single points in PySCF, in four functionals in SMD water, and in ωB97M-V also in C-PCM and a vacuum, 5 runs (2 to 19 atoms): 11 to 249 s each on 4 vCPUs (AMD EPYC)."]}